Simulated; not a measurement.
{"formula": "Tl2PbThS4", "space_group": "P2/m", "property": "Bader charges", "method": {"name": "r²SCAN+rVV10, with Bader's analysis of the density", "program": "our DFT code", "known_error": "In our tests on over 100 crystals, our DFT code's and VASP's mean charges of an element differed by 0.01 e in the median, and by about 0.3 e at most, in perchlorates, where our DFT code's match a calculation with all the electrons."}, "notes": ["Sites are numbered by element in the order of the structure's list, and are given only where an element's atoms differ by 0.05 e or more.", "A Bader charge is not an oxidation state: in a salt it's usually smaller, and in an alloy it also counts how the atoms share the space.", "Our own script averages the atoms' charges, and gives any maximum of the density on a bond between two like atoms of a non-metal or metalloid to those atoms.", "The values leave out spin–orbit coupling.", "The remaining notes are on the crystal's structure and ground state.", "Without spin–orbit coupling, the gap in r²SCAN+rVV10 of a compound of Pb, Bi or Po can be far wider than the real one, as it is in PbTe and Bi₂Te₃.", "With spin–orbit coupling a gap in r²SCAN+rVV10 is usually too narrow, so it needn't be nearer the real one than the gap without."], "values": {"mean_charges_e": {"Tl": 0.61, "Pb": 1.06, "Th": 2.33, "S": -1.15}, "charges_of_unlike_sites_e": {"S1": -1.12, "S2": -1.18}, "mean_basin_volumes_Å3": {"Tl": 30.9, "Pb": 24.4, "Th": 21.2, "S": 29.5}}, "structure": {"cell": {"a": 7.293, "b": 4.206, "c": 7.727, "beta": 107.97}, "sites": [["Tl", "1a", 0, 0, 0], ["Tl", "1e", 0.5, 0.5, 0], ["Pb", "1f", 0, 0.5, 0.5], ["Th", "1g", 0.5, 0, 0.5], ["S", "2m", 0.2576, 0, 0.7117], ["S", "2n", 0.2795, 0.5, 0.2926]], "relaxed_in": "r²SCAN+rVV10", "starting_structure": "a calculated one from the Alexandria database"}, "ground_state": {"method": "r²SCAN+rVV10", "program": "our DFT code", "energy_above_hull_meV_per_atom": 24, "magnetic_order": "none"}, "run_times": {"this_property": ["Our DFT code, r²SCAN+rVV10 single point with Bader charges (8 atoms, 168 k-points): 20 s on 4 vCPUs (Intel Xeon)."]}}